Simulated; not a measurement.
{"formula": "BaLaNiTe3", "space_group": "Cmcm", "property": "band gap", "method": {"name": "HSE06, without phonons or spin–orbit coupling", "program": "dft", "known_error": "In our tests on 44 magnetic insulators of 3d metals, HSE06 missed the measured gap, mostly an edge of absorption, by 0.7 eV on average, and was usually too wide."}, "notes": ["Whether the gap is direct is judged in the zone of the magnetic cell, which is twice as large as the crystal's primitive cell and folds its bands.", "Spin–orbit coupling, which is left out, may narrow this gap.", "In our tests on 257 tellurides, it took 0.2 eV off the gap in the median, and up to 0.6.", "HSE06 can open a false gap in a magnetic chalcogenide, pnictide or intermetallic compound of V, Cr, Fe, Co or Ni that is really a metal, or make a real gap far too wide: in one of our tests three times the measured one.", "HSE06 with spin–orbit coupling isn't set up here for magnets.", "The remaining notes are on the crystal's structure and ground state.", "The ground state's band edges weren't searched for again with spin–orbit coupling, so its gap with that may be too wide. The ground state's two gaps alone don't show whether spin–orbit coupling has inverted the bands.", "r²SCAN's large moments can open a gap in a chalcogenide or pnictide of Fe, Co or Ni that is really a metal, as FeSe is, though a real gap may also be over twice as wide.", "r²SCAN+rVV10 can choose the wrong magnetic order, or give one to a crystal that really has none."], "values": {"band_gap_eV": 0.96, "gap_type": "indirect", "least_direct_gap_eV": 1.25, "band_gap_with_spin_orbit_eV": null}, "structure": {"cell": {"a": 4.559, "b": 14.32, "c": 12.037}, "sites": [["Ba", "4c", 0, 0.2546, 0.25], ["La", "4a", 0, 0, 0], ["Ni", "4c", 0, 0.5352, 0.25], ["Te", "4c", 0, 0.9389, 0.25], ["Te", "8f", 0, 0.3564, 0.5732]], "relaxed_in": "r²SCAN+rVV10", "starting_structure": "a calculated one from the Alexandria database"}, "ground_state": {"method": "r²SCAN+rVV10", "program": "dft", "energy_above_hull_meV_per_atom": 105, "band_gap_eV": 0.23, "band_gap_with_spin_orbit_eV": 0.12, "magnetic_order": "antiferromagnetic"}, "run_times": {"this_property": ["HSE06 single point with band energies, 2 runs (24 atoms, 12 k-points, bands at 8 k-points, spin-polarised): 2.2 to 2.6 min each on 32 vCPUs (Intel Xeon).", "PBEsol+U single point, 2 runs (24 atoms, 4 k-points, spin-polarised): 23 to 29 s each on 4 vCPUs (Intel Xeon).", "PBEsol+U search for the lowest filling of the orbitals (24 atoms, 4 k-points, spin-polarised, light settings): 97 s on 4 vCPUs (Intel Xeon).", "Together these used 2.7 vCPU-hours."]}}